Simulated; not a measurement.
{"series": "Loss of OMe from Si(OMe)3Z as a radical, in the gas", "what_changes": "the ligand Z, which stays", "about": "These values are gathered from the members' own records, and the series may have further members that aren't given here. A pair of members is compared in the methods that have both. The methods disagree on it if two put it in opposite orders, each by more than any stated margin, and it's otherwise too close to tell if one is within that margin. Signs are counted likewise. A percentage is null where the mean size is within the margin. Agreement between methods doesn't show that they're right.", "quantities": [{"quantity": "the reaction's enthalpy at 298 K, in kJ/mol", "methods_and_checks": ["Single points, in Gaussian bases, on PBE0-D3(BJ) structures, with shared vibrational and spin–orbit terms. CCSD(T) is in a triple-zeta basis, with MP2's correction to quadruple zeta. A member may never have been made. The check that follows covers only the members that are marked as within it. On 36 measured main-group bond enthalpies (nearly all to H, halogens or alkyls, and none of them to Ga or In), ωB97M-V is off by a mean of 10 kJ/mol (3.1%), and passes the marks that were set beforehand."], "members": [{"member": "SiCp(OMe)3 (Z = Cp)", "ωB97M-V": 509.7, "PBE0-D3(BJ)": 476.0, "r²SCAN-D4": 469.8, "ωB97M(2)": 509.8, "CCSD(T)": 514.2}, {"member": "SiH(OMe)3 (Z = H)", "ωB97M-V": 507.7, "PBE0-D3(BJ)": 475.9, "r²SCAN-D4": 471.5, "ωB97M(2)": 510.3, "CCSD(T)": 514.8}, {"member": "SiMe(OMe)3 (Z = Me)", "ωB97M-V": 512.7, "PBE0-D3(BJ)": 478.7, "r²SCAN-D4": 475.1, "ωB97M(2)": 513.0, "CCSD(T)": 517.6}, {"member": "SiEt(OMe)3 (Z = Et)", "ωB97M-V": 510.6, "PBE0-D3(BJ)": 477.6, "r²SCAN-D4": 472.8, "ωB97M(2)": 511.4, "CCSD(T)": 515.7}, {"member": "Si(nPr)(OMe)3 (Z = nPr, propyl)", "ωB97M-V": 510.9, "PBE0-D3(BJ)": 477.7, "r²SCAN-D4": 472.9, "ωB97M(2)": 511.5, "CCSD(T)": 515.8}, {"member": "Si(CF3)(OMe)3 (Z = CF3, trifluoromethyl)", "ωB97M-V": 515.2, "PBE0-D3(BJ)": 481.7, "r²SCAN-D4": 477.4, "ωB97M(2)": 517.3, "CCSD(T)": 523.0}, {"member": "SiPh(OMe)3 (Z = Ph)", "ωB97M-V": 514.1, "PBE0-D3(BJ)": 479.3, "r²SCAN-D4": 474.3, "ωB97M(2)": 514.1, "CCSD(T)": 518.5}, {"member": "Si(SiH3)(OMe)3 (Z = SiH3, silyl)", "ωB97M-V": 490.1, "PBE0-D3(BJ)": 460.3, "r²SCAN-D4": 456.4, "ωB97M(2)": 494.2, "CCSD(T)": 498.8}, {"member": "SiF(OMe)3 (Z = F)", "ωB97M-V": 520.2, "PBE0-D3(BJ)": 487.7, "r²SCAN-D4": 482.8, "ωB97M(2)": 520.5, "CCSD(T)": 527.1}, {"member": "SiCl(OMe)3 (Z = Cl)", "ωB97M-V": 511.7, "PBE0-D3(BJ)": 478.9, "r²SCAN-D4": 473.3, "ωB97M(2)": 513.9, "CCSD(T)": 518.6}, {"member": "SiBr(OMe)3 (Z = Br)", "ωB97M-V": 505.1, "PBE0-D3(BJ)": 472.5, "r²SCAN-D4": 466.7, "ωB97M(2)": 507.9, "CCSD(T)": 513.3}, {"member": "SiI(OMe)3 (Z = I)", "ωB97M-V": 496.4, "PBE0-D3(BJ)": 464.5, "r²SCAN-D4": 458.4, "ωB97M(2)": 500.0, "CCSD(T)": 504.7}, {"member": "Si(NH2)(OMe)3 (Z = NH2, amido)", "ωB97M-V": 515.9, "PBE0-D3(BJ)": 482.1, "r²SCAN-D4": 476.8, "ωB97M(2)": 515.8, "CCSD(T)": 520.5}, {"member": "Si(NMe2)(OMe)3 (Z = NMe2, dimethylamido)", "ωB97M-V": 513.3, "PBE0-D3(BJ)": 479.7, "r²SCAN-D4": 472.9, "ωB97M(2)": 512.8, "CCSD(T)": 517.5}, {"member": "Si(NEtMe)(OMe)3 (Z = NEtMe, ethylmethylamido)", "ωB97M-V": 514.1, "PBE0-D3(BJ)": 480.4, "r²SCAN-D4": 473.5, "ωB97M(2)": 513.2, "CCSD(T)": 517.9}, {"member": "Si(NEt2)(OMe)3 (Z = NEt2, diethylamido)", "ωB97M-V": 514.3, "PBE0-D3(BJ)": 480.8, "r²SCAN-D4": 473.5, "ωB97M(2)": 513.1, "CCSD(T)": 518.0}, {"member": "Si(OH)(OMe)3 (Z = OH, hydroxo)", "ωB97M-V": 518.9, "PBE0-D3(BJ)": 486.0, "r²SCAN-D4": 480.2, "ωB97M(2)": 519.3, "CCSD(T)": 525.2}, {"member": "Si(OMe)4 (Z = OMe, methoxo)", "ωB97M-V": 520.0, "PBE0-D3(BJ)": 486.7, "r²SCAN-D4": 480.6, "ωB97M(2)": 519.8, "CCSD(T)": 525.5}, {"member": "Si(OMe)3(OEt) (Z = OEt, ethoxo)", "ωB97M-V": 520.9, "PBE0-D3(BJ)": 487.3, "r²SCAN-D4": 481.1, "ωB97M(2)": 520.0, "CCSD(T)": 525.8}, {"member": "Si(OMe)3(OiPr) (Z = OiPr, isopropoxo)", "ωB97M-V": 521.2, "PBE0-D3(BJ)": 487.5, "r²SCAN-D4": 481.2, "ωB97M(2)": 520.2, "CCSD(T)": 525.9}, {"member": "Si(OMe)3(OtBu) (Z = OtBu, tert-butoxo)", "ωB97M-V": 522.4, "PBE0-D3(BJ)": 487.7, "r²SCAN-D4": 481.7, "ωB97M(2)": 521.0, "CCSD(T)": 526.6}, {"member": "Si(OMe)3(OSiH3) (Z = OSiH3, siloxo)", "ωB97M-V": 520.4, "PBE0-D3(BJ)": 487.6, "r²SCAN-D4": 481.4, "ωB97M(2)": 520.0, "CCSD(T)": 525.7}, {"member": "Si(OMe)3(acac) (Z = acac, acetylacetonato)", "ωB97M-V": 294.9, "PBE0-D3(BJ)": 269.6, "r²SCAN-D4": 270.2, "ωB97M(2)": 302.5, "CCSD(T)": 295.3}, {"member": "Si(OMe)3(Me-amd) (Z = Me-amd, N,N'-dimethylacetamidinato)", "ωB97M-V": 457.7, "PBE0-D3(BJ)": 427.2, "r²SCAN-D4": 429.7, "ωB97M(2)": 462.8, "CCSD(T)": 466.3}], "agreement": {"margin": 4.0, "all methods": {"on_each_member's_sign": {"agree": 24, "disagree": 0}, "on_each_pair's_order": {"agree": 180, "disagree": 0, "too_close_to_tell": 96}}, "PBE0-D3(BJ) against ωB97M-V": {"on_each_member's_sign": {"agree": 24, "disagree": 0}, "on_each_pair's_order": {"agree": 196, "disagree": 0, "too_close_to_tell": 80}, "mean_difference": -32.7, "mean_absolute_difference_as_percent_of_the_mean_size": 6.5, "mean_absolute_difference_in_changes_between_members_as_percent_of_their_mean_size": 6.1}, "r²SCAN-D4 against ωB97M-V": {"on_each_member's_sign": {"agree": 24, "disagree": 0}, "on_each_pair's_order": {"agree": 186, "disagree": 0, "too_close_to_tell": 90}, "mean_difference": -37.7, "mean_absolute_difference_as_percent_of_the_mean_size": 7.5, "mean_absolute_difference_in_changes_between_members_as_percent_of_their_mean_size": 11.9}, "ωB97M(2) against ωB97M-V": {"on_each_member's_sign": {"agree": 24, "disagree": 0}, "on_each_pair's_order": {"agree": 185, "disagree": 0, "too_close_to_tell": 91}, "mean_difference": 1.08, "mean_absolute_difference_as_percent_of_the_mean_size": 0.3, "mean_absolute_difference_in_changes_between_members_as_percent_of_their_mean_size": 8.2}, "CCSD(T) against ωB97M-V": {"on_each_member's_sign": {"agree": 24, "disagree": 0}, "on_each_pair's_order": {"agree": 187, "disagree": 0, "too_close_to_tell": 89}, "mean_difference": 5.58, "mean_absolute_difference_as_percent_of_the_mean_size": 1.1, "mean_absolute_difference_in_changes_between_members_as_percent_of_their_mean_size": 7.4}}}, {"quantity": "the length of the bond that breaks, in Å", "methods_and_checks": ["Relaxed in PBE0-D3(BJ), in the DFT code. On 33 measured gas-phase bond lengths, PBE0-D3(BJ) is off by a mean of 0.009 Å (0.5%), and passes the marks that were set beforehand."], "members": [{"member": "SiCp(OMe)3 (Z = Cp)", "PBE0-D3(BJ)": 1.63}, {"member": "SiH(OMe)3 (Z = H)", "PBE0-D3(BJ)": 1.636}, {"member": "SiMe(OMe)3 (Z = Me)", "PBE0-D3(BJ)": 1.642}, {"member": "SiEt(OMe)3 (Z = Et)", "PBE0-D3(BJ)": 1.642}, {"member": "Si(nPr)(OMe)3 (Z = nPr, propyl)", "PBE0-D3(BJ)": 1.642}, {"member": "Si(CF3)(OMe)3 (Z = CF3, trifluoromethyl)", "PBE0-D3(BJ)": 1.612}, {"member": "SiPh(OMe)3 (Z = Ph)", "PBE0-D3(BJ)": 1.638}, {"member": "Si(SiH3)(OMe)3 (Z = SiH3, silyl)", "PBE0-D3(BJ)": 1.641}, {"member": "SiF(OMe)3 (Z = F)", "PBE0-D3(BJ)": 1.613}, {"member": "SiCl(OMe)3 (Z = Cl)", "PBE0-D3(BJ)": 1.613}, {"member": "SiBr(OMe)3 (Z = Br)", "PBE0-D3(BJ)": 1.613}, {"member": "SiI(OMe)3 (Z = I)", "PBE0-D3(BJ)": 1.614}, {"member": "Si(NH2)(OMe)3 (Z = NH2, amido)", "PBE0-D3(BJ)": 1.634}, {"member": "Si(NMe2)(OMe)3 (Z = NMe2, dimethylamido)", "PBE0-D3(BJ)": 1.637}, {"member": "Si(NEtMe)(OMe)3 (Z = NEtMe, ethylmethylamido)", "PBE0-D3(BJ)": 1.637}, {"member": "Si(NEt2)(OMe)3 (Z = NEt2, diethylamido)", "PBE0-D3(BJ)": 1.636}, {"member": "Si(OH)(OMe)3 (Z = OH, hydroxo)", "PBE0-D3(BJ)": 1.625}, {"member": "Si(OMe)4 (Z = OMe, methoxo)", "PBE0-D3(BJ)": 1.625}, {"member": "Si(OMe)3(OEt) (Z = OEt, ethoxo)", "PBE0-D3(BJ)": 1.626}, {"member": "Si(OMe)3(OiPr) (Z = OiPr, isopropoxo)", "PBE0-D3(BJ)": 1.626}, {"member": "Si(OMe)3(OtBu) (Z = OtBu, tert-butoxo)", "PBE0-D3(BJ)": 1.628}, {"member": "Si(OMe)3(OSiH3) (Z = OSiH3, siloxo)", "PBE0-D3(BJ)": 1.626}, {"member": "Si(OMe)3(acac) (Z = acac, acetylacetonato)", "PBE0-D3(BJ)": 1.668}, {"member": "Si(OMe)3(Me-amd) (Z = Me-amd, N,N'-dimethylacetamidinato)", "PBE0-D3(BJ)": 1.638}]}]}